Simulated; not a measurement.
{"property": "core-level binding energies and their shifts (XPS)", "surface": "amorphous InGaZnO₄ with 6.9 OH per nm²", "species": "What this step leaves on the surface.", "step": "Co-reactant's ligand exchange, on amorphous InGaZnO₄ with 6.9 OH per nm²: first Hf(NMe₂)₄ binds at O–H and loses NMe₂ as HNMe₂; and in this step H₂O replaces the grafted group's NMe₂ with OH, releasing HNMe₂", "equation": "O–Hf(NMe₂)₃* + H₂O → O–Hf(NMe₂)₂(OH)* + HNMe₂", "notation": "A star marks what is bound to the surface. The atoms before a grafted atom count the surface's hydrogens that its ligands have taken, and it may be bonded to more. NMe₂ is dimethylamido.", "molecules": ["Hf(NMe₂)₄, tetrakis(dimethylamido)hafnium (TDMAH)", "H₂O, water", "HNMe₂, dimethylamine"], "structure_from": "r²SCAN+rVV10 in our DFT code relaxed it, after a search with a learned potential. In that functional the step's energy is -1.04 eV, where a negative one is downhill. That doesn't show that the step occurs, and the product may have lower forms.", "series": ["Core levels after a step on several surfaces: first Hf(NMe₂)₄ binds at X–H and loses NMe₂ as HNMe₂; and in this step H₂O replaces the grafted group's NMe₂ with OH, releasing HNMe₂, changing the surface", "Core levels after a step on amorphous InGaZnO₄ with 6.9 OH per nm²: first M(NMe₂)₄ binds at O–H and loses NMe₂ as HNMe₂; and in this step H₂O replaces the grafted group's NMe₂ with OH, releasing HNMe₂, changing the central atom M", "Core levels after a step on amorphous InGaZnO₄ with 6.9 OH per nm²: first HfL₄ binds at O–H and loses L as HL; and in this step H₂O replaces the grafted group's L with OH, releasing HL, changing the ligand L", "Core levels after a step on amorphous InGaZnO₄ with 6.9 OH per nm²: first a precursor of Hf binds at O–H and loses NMe₂ as HNMe₂; and in this step H₂O replaces the grafted group's NMe₂ with OH, releasing HNMe₂, changing the rest of the precursor"], "slab": "The slab was cut from a glass that the learned potential PET-MAD-S 1.6 quenched from the melt, and that r²SCAN+rVV10 relaxed to zero stress. Its lower part is held, and carries three split water molecules. That potential placed the water, and annealed the slab, and r²SCAN+rVV10 then chose among several forms. Here its cell has 56 O, 12 Zn, 12 In, 12 Ga, 26 H, Hf, 4 C and 2 N in all, on 1.16 nm², which makes 0.86 of the added species per nm². This is one patch of 1.2 nm² of one glass, whose sites differ from each other and from other patches'. The clean face is metastable, as a rearranged form of a slab of 105 atoms lies about 0.4 eV lower in r²SCAN+rVV10.", "definition": "A binding energy is the energy that takes one electron out of that atom's core shell, with the other electrons relaxed and the nuclei held, as in the main line of an X-ray photoelectron spectrum (XPS). It counts from the clean face's vacuum level, with the substrate's own lines held where they are on the clean face, as spectra are aligned in practice. A measured spectrum counts from the sample's Fermi level, and so lies several eV lower, so it's the distances between the lines here, the substrate's included, that compare with one. A shift is this line less the other, so that a positive one is a higher binding energy. Its initial-state part is the change in the depth of the shell's Kohn–Sham level without a hole, and its final-state part is the rest, which is negative where the hole is better screened. Satellites, multiplets and vibrations are left out.", "method": "Plane-wave PAW DFT in VASP 6.6.1, in r²SCAN, HSE06 and PBEsol, all on that one structure, with a cutoff of 450 eV, real-space projectors, Gaussian smearing of 0.05 eV, the Γ point, and the Coulomb kernel cut off across the vacuum. The PAW files are O, Zn, In_d, Ga_d, H, Hf_sv_GW, C and N_GW. Each energy is the difference of two self-consistent total energies, with and without the hole (ΔSCF). The hole is spherical and has no spin, and the rest of the core is frozen. The runs have no spin. The electron leaves the slab. Our own classical correction turns the thin slab, with a hole in every cell, into a thick solid with one hole. It treats the hole as a charge in a layered dielectric (after Komsa and Pasquarello, Phys. Rev. Lett. 110, 095505, 2013), whose permittivity is the slab's own answer to a field in r²SCAN. With a hole the bands' fillings are held, with few or no empty bands, so VASP's warnings of too few bands and of their order are expected. The energy is minimised until a step gains under 3 meV, or for at most 16 steps (twice, if those still gain over 30), in PBEsol from the ground state's orbitals, and then in each other functional from the last one's. That aims at the state which grows out of the ground state, though where the hole pulls an empty level down, electrons can drift into it. Charges are Bader's, from critic2, and count the hole's own. They're only a rough guide to a shift, since a hole makes its atom's basin swell, and the border between two atoms of one element moves easily. So a species' gain of Bader electrons overstates what the hole draws from the slab, most of all where its atom is bonded to the surface. A bond here is a distance within about 0.4 Å of the sum of two covalent radii.", "scale": "The calculation gives only differences, so each functional is made to match one measured line of each element, which no shift depends on: Hf 4f7/2 at 14.2 eV from the Fermi level in hafnium (as given by the X-Ray Data Booklet), with HSE06 made to match r²SCAN on HfCl4 gas instead; N 1s at 405.52 eV in NH3 gas (as given by Jana and Herbert, 2023); O 1s at 539.9 eV in H2O gas (as given by Ozaki et al., 2016); C 1s at 290.84 eV in CH4 gas (as given by Wang and Chong, 2025); Ga 2p3/2 at 1116.4 eV from the Fermi level in gallium (as given by the X-Ray Data Booklet), with HSE06 made to match r²SCAN on GaMe3 gas instead; In 3d5/2 at 443.9 eV from the Fermi level in indium (as given by the X-Ray Data Booklet), with HSE06 made to match r²SCAN on InMe3 gas instead; Zn 2p3/2 at 1021.8 eV from the Fermi level in zinc (as given by the X-Ray Data Booklet), with HSE06 made to match r²SCAN on ZnMe2 gas instead. ", "known_errors": "Our lab check was on OH, water and small molecules on oxides, half of them on TiO₂. r²SCAN missed 14 measured shifts between two lines of one element in one sample by 0.30 eV on average, or 11% of their mean size (HSE06 by 0.31 eV and PBEsol by 0.29 eV), and by 1.1 at most, and had the right sign in 14 of the 14 of 0.2 eV or more. It missed 4 distances between lines of unlike elements by 0.34 eV on average, or 0.16% (HSE06 by 0.26 eV and PBEsol by 0.53 eV), and by 0.5 at most. That met our own marks. It had no case like this one, with such a species on this sort of substrate, so these values' errors may be larger. A transition metal's own line in a compound is less sure: r²SCAN missed 6 measured shifts of Ti, Cr, Fe and Co between gases by 0.45 eV on average, or 18% (HSE06 by 0.30 eV). The scale of Hf, Ga, In and Zn is set in a metallic crystal, and carries over to other materials less well. On such scales r²SCAN's binding energies of gases were off from measurements by -0.1 to +0.1 eV for Sn, -1.2 to -0.3 eV for Ti, -1.1 to -0.3 eV for Cr, +0.3 to +0.4 eV for Fe and +0.2 to +0.9 eV for Co (at most 0.3%), and no other element was tested. A distance between such a line and another element's has that error too, and shifts between like compounds should be surer. On the molecules by which we chose the PAW files, r²SCAN's shifts differed on average from those of all-electron PySCF, whose whole core relaxes, by 0.04 eV for Hf (2%; 3 molecules; 0.25 eV in the final-state part alone), 0.04 eV for N (1%; 8 molecules; 0.02 eV in the final-state part alone), 0.03 eV for O (2%; 8 molecules; 0.05 eV in the final-state part alone), 0.05 eV for C (1%; 10 molecules; 0.03 eV in the final-state part alone), 0.04 eV for Ga (2%; 4 molecules; 0.29 eV in the final-state part alone), 0.04 eV for In (2%; 3 molecules; 0.08 eV in the final-state part alone) and 0.14 eV for Zn (6%; 3 molecules; 0.29 eV in the final-state part alone). In tests on a few insulators and semiconductors, a line moved by 0.03 eV on average and 0.16 at most with the holes twice as far apart, at the same coverage (21 holes, in PBEsol); by 0.03 eV on average and 0.10 at most with a thicker slab (9 holes, in PBEsol); by 0.01 eV on average and 0.08 at most with a finer k-mesh (15 holes, in PBEsol); by 0.03 eV on average and 0.13 at most with a cutoff of 600 eV and exact projectors (9 holes, in r²SCAN). Between our thin slabs of one compound, the distance of the substrate's own lines from each other varies by up to about 0.4 eV (0.7 in SrTiO₃). No shift of a surface species from a free molecule was checked against measurements, and such a one also has the error of the face's vacuum level. The lines are for this coverage, and include the field of the species in the other cells. In three PBEsol tests outside metals, a quarter of the coverage moved a line by 0.14 to 0.37 eV, or 14 to 27% of the species' change to the vacuum level. A line also depends on its structure: bonds 0.02 Å shorter moved one molecule's Hf 4f by 0.22 eV.", "doubts_on_the_structure": ["Each line's atom is described by its bonds in the structure that was used."], "substrate": {"about": "Its own lines are of a hole on one atom near the clean slab's middle, which is only 5 Å under its outermost atoms, moved by their initial-state shifts to the mean of that element's atoms there.", "binding_energy_eV": {"In 3d5/2": {"r²SCAN": 448.97, "HSE06": 449.05, "PBEsol": 448.82}, "Ga 2p3/2": {"r²SCAN": 1121.72, "HSE06": 1121.84, "PBEsol": 1121.49}, "Zn 2p3/2": {"r²SCAN": 1025.85, "HSE06": 1025.97, "PBEsol": 1025.75}, "O 1s": {"r²SCAN": 534.55, "HSE06": 534.54, "PBEsol": 534.64}}, "standard_deviation_of_those_atoms'_levels_in_r²SCAN_eV": {"In": 0.35, "Ga": 0.36, "Zn": 0.21, "O": 0.43}, "electronic_permittivity_in_the_slab's_middle_in_r²SCAN": 4.0, "change_of_the_vacuum_level_from_the_clean_face's_in_r²SCAN_eV": -0.44}, "lines": [{"line": "Hf 4f7/2", "atom": "Hf1", "which_is": "Hf in C4H13HfN2O, bonded to O and 2 N, and to 2 O of the surface", "atoms_like_it_with_itself": 1, "bond_lengths_ang": {"O": [2.04], "N": [2.05, 2.26], "surface O": [1.92, 2.14]}, "height_over_the_clean_face's_outermost_heavy_atom_ang": 0.1, "binding_energy_eV": {"r²SCAN": 20.69, "HSE06": 20.72, "PBEsol": 20.32}, "shifts": [{"from": "free Hf(NMe2)4's Hf bonded to 4 N", "eV": {"r²SCAN": 0.49, "HSE06": 0.53, "PBEsol": 0.4}, "initial-state_part_in_r²SCAN_eV": 1.1, "final-state_part_in_r²SCAN_eV": -0.61}], "in_r²SCAN": {"bader_charge_without_and_with_the_hole_e": [2.5, 2.57], "species'_gain_of_bader_electrons_with_the_hole": 0.37, "correction_for_the_hole's_images_already_included_eV": 3.03}}, {"line": "N 1s", "atom": "N2", "which_is": "N in C4H13HfN2O, bonded to 2 C and Hf, and to Ga of the surface", "atoms_like_it_with_itself": 1, "bond_lengths_ang": {"C": [1.47, 1.47], "Hf": [2.26], "surface Ga": [1.98]}, "height_over_the_clean_face's_outermost_heavy_atom_ang": 0.8, "binding_energy_eV": {"r²SCAN": 403.6, "HSE06": 403.76, "PBEsol": 403.72}, "shifts": [{"from": "free Hf(NMe2)4's N bonded to 2 C and Hf", "eV": {"r²SCAN": 0.64, "HSE06": 0.76, "PBEsol": 0.59}, "initial-state_part_in_r²SCAN_eV": 1.51, "final-state_part_in_r²SCAN_eV": -0.87}], "in_r²SCAN": {"bader_charge_without_and_with_the_hole_e": [-1.28, -1.21], "species'_gain_of_bader_electrons_with_the_hole": 0.26, "correction_for_the_hole's_images_already_included_eV": 3.04}}, {"line": "O 1s", "atom": "O3", "which_is": "O in C4H13HfN2O, bonded to H and Hf", "atoms_like_it_with_itself": 1, "bond_lengths_ang": {"H": [0.96], "Hf": [2.04]}, "hydrogen_bonds": ["accepted from O, 1.64 Å from the H"], "height_over_the_clean_face's_outermost_heavy_atom_ang": -0.5, "binding_energy_eV": {"r²SCAN": 536.13, "HSE06": 536.14, "PBEsol": 536.09}, "shifts": [{"from": "the substrate's own line", "eV": {"r²SCAN": 1.58, "HSE06": 1.6, "PBEsol": 1.45}, "initial-state_part_in_r²SCAN_eV": 0.25, "final-state_part_in_r²SCAN_eV": 1.33}, {"from": "free H2O's O bonded to 2 H", "eV": {"r²SCAN": -3.77, "HSE06": -3.76, "PBEsol": -3.81}, "initial-state_part_in_r²SCAN_eV": -0.58, "final-state_part_in_r²SCAN_eV": -3.19}], "in_r²SCAN": {"bader_charge_without_and_with_the_hole_e": [-1.32, -0.81], "species'_gain_of_bader_electrons_with_the_hole": 0.18, "correction_for_the_hole's_images_already_included_eV": 2.92}}, {"line": "C 1s", "atom": "C4", "which_is": "C in C4H13HfN2O, bonded to 3 H and N", "atoms_like_it_with_itself": 4, "bond_lengths_ang": {"H": [1.09, 1.1, 1.1], "N": [1.45]}, "height_over_the_clean_face's_outermost_heavy_atom_ang": 2.8, "binding_energy_eV": {"r²SCAN": 290.57, "HSE06": 290.64, "PBEsol": 290.5}, "shifts": [{"from": "free Hf(NMe2)4's C bonded to 3 H and N (the mean of 8 such atoms, at 290.92 eV in r²SCAN, which lie from 290.85 to 290.98)", "eV": {"r²SCAN": -0.34, "HSE06": -0.3, "PBEsol": -0.39}, "initial-state_part_in_r²SCAN_eV": 0.36, "final-state_part_in_r²SCAN_eV": -0.7}], "in_r²SCAN": {"bader_charge_without_and_with_the_hole_e": [0.39, -0.73], "species'_gain_of_bader_electrons_with_the_hole": 0.15, "range_of_the_like_atoms'_initial-state_shifts_from_this_one_eV": [-0.13, 0.54], "correction_for_the_hole's_images_already_included_eV": 3.33}}, {"line": "N 1s", "atom": "N5", "which_is": "N in C4H13HfN2O, bonded to 2 C and Hf", "atoms_like_it_with_itself": 1, "bond_lengths_ang": {"C": [1.45, 1.45], "Hf": [2.05]}, "height_over_the_clean_face's_outermost_heavy_atom_ang": 2.0, "binding_energy_eV": {"r²SCAN": 402.54, "HSE06": 402.62, "PBEsol": 402.68}, "shifts": [{"from": "free Hf(NMe2)4's N bonded to 2 C and Hf", "eV": {"r²SCAN": -0.41, "HSE06": -0.39, "PBEsol": -0.45}, "initial-state_part_in_r²SCAN_eV": 0.34, "final-state_part_in_r²SCAN_eV": -0.75}], "in_r²SCAN": {"bader_charge_without_and_with_the_hole_e": [-1.29, -1.21], "species'_gain_of_bader_electrons_with_the_hole": 0.19, "correction_for_the_hole's_images_already_included_eV": 3.2}}, {"line": "O 1s", "atom": "O6", "which_is": "surface O bonded to H and Ga, and to Hf of the species", "atoms_like_it_with_itself": 1, "bond_lengths_ang": {"H": [0.97], "Ga": [2.02], "species Hf": [2.14]}, "hydrogen_bonds": ["donated to O, 2.11 Å from the H"], "height_over_the_clean_face's_outermost_heavy_atom_ang": -1.4, "binding_energy_eV": {"r²SCAN": 536.05, "HSE06": 536.06, "PBEsol": 535.97}, "shifts": [{"from": "the substrate's own line", "eV": {"r²SCAN": 1.5, "HSE06": 1.53, "PBEsol": 1.33}, "initial-state_part_in_r²SCAN_eV": 0.42, "final-state_part_in_r²SCAN_eV": 1.08}], "in_r²SCAN": {"bader_charge_without_and_with_the_hole_e": [-1.37, -0.9], "correction_for_the_hole's_images_already_included_eV": 2.83}}, {"line": "Ga 2p3/2", "atom": "Ga7", "which_is": "surface Ga bonded to 4 O, and to N of the species", "atoms_like_it_with_itself": 1, "bond_lengths_ang": {"O": [1.86, 1.87, 1.98, 2.02], "species N": [1.98]}, "height_over_the_clean_face's_outermost_heavy_atom_ang": -1.0, "binding_energy_eV": {"r²SCAN": 1121.82, "HSE06": 1121.97, "PBEsol": 1121.6}, "shifts": [{"from": "the substrate's own line", "eV": {"r²SCAN": 0.1, "HSE06": 0.12, "PBEsol": 0.11}, "initial-state_part_in_r²SCAN_eV": -0.12, "final-state_part_in_r²SCAN_eV": 0.22}], "in_r²SCAN": {"bader_charge_without_and_with_the_hole_e": [1.88, 2.25], "correction_for_the_hole's_images_already_included_eV": 2.85}}, {"line": "O 1s", "atom": "O8", "which_is": "surface O bonded to Ga, and to Hf of the species", "atoms_like_it_with_itself": 1, "bond_lengths_ang": {"Ga": [1.84], "species Hf": [1.92]}, "height_over_the_clean_face's_outermost_heavy_atom_ang": -0.5, "binding_energy_eV": {"r²SCAN": 535.09, "HSE06": 535.09, "PBEsol": 535.16}, "shifts": [{"from": "the substrate's own line", "eV": {"r²SCAN": 0.54, "HSE06": 0.56, "PBEsol": 0.51}, "initial-state_part_in_r²SCAN_eV": 0.11, "final-state_part_in_r²SCAN_eV": 0.43}], "in_r²SCAN": {"bader_charge_without_and_with_the_hole_e": [-1.25, -0.74], "correction_for_the_hole's_images_already_included_eV": 2.9}}], "agreement_of_the_functionals": {"shifts_whose_sign_they_agree_on": 9, "shifts_whose_sign_they_disagree_on": 0, "their_mean_span": "0.10 eV, or 10% of the shifts' mean size"}, "clean_face's_top_atoms'_binding_energies_in_r²SCAN_eV": ["O bonded to H, Ga and In, 2.7 Å deep: 535.99", "O bonded to H, Ga and In, 0.3 Å deep: 537.20", "Ga bonded to 4 O, 2.0 Å deep: 1121.90", "Ga bonded to 4 O, 2.5 Å deep: 1122.23", "O bonded to H and Ga, 0.0 Å deep: 536.09", "O bonded to H and Ga, 0.4 Å deep: 536.46", "O bonded to H and 2 Zn, 1.8 Å deep: 536.45", "O bonded to H, In and Zn, 0.5 Å deep: 535.83", "Ga bonded to 5 O, 1.8 Å deep: 1122.26"], "structure": {"about": "In Å, with z along the outward normal. The atoms with lines are numbered, and the rest of the species and the slab's nearest atoms follow.", "cell_ang": [[10.829, 0.0, 0.0], [0.318, 10.751, 0.0], [0.0, 0.0, 26.0]], "atoms": ["Hf1 0.00 0.00 0.00", "N2 2.07 -0.57 0.70", "O3 -1.63 -1.07 -0.60", "C4 -1.31 -0.78 2.70", "N5 -0.70 0.26 1.91", "O6 1.01 -1.12 -1.51", "Ga7 2.91 -0.59 -1.09", "O8 0.30 1.80 -0.60", "C 2.11 -1.92 1.27", "C 2.67 0.38 1.65", "H 3.14 -2.23 1.49", "H 1.54 -1.96 2.21", "H 1.68 -2.64 0.57", "H 2.15 0.33 2.61", "H 2.55 1.40 1.26", "H 3.73 0.18 1.79", "C -0.61 1.50 2.66", "H -1.38 -1.71 2.13", "H -0.73 -0.99 3.62", "H -2.32 -0.51 3.02", "H 0.00 1.39 3.57", "H -0.17 2.29 2.04", "H -1.61 1.85 2.97", "H -2.51 -0.86 -0.27", "H 0.81 -1.22 -2.46", "H -1.78 -2.66 -0.97", "Ga 1.43 2.20 -1.98", "O 3.65 -2.05 -1.98", "O 2.86 1.04 -2.00", "O 4.81 -0.26 -0.67", "H 3.90 3.11 0.50", "H -2.08 2.05 -1.04", "O -1.80 -3.60 -1.31", "H 7.19 0.36 -2.32", "O 6.35 -2.61 -0.40", "Zn 4.76 1.50 -1.33", "O 0.49 1.57 -3.45", "Ga 5.55 -1.56 -1.84", "H 5.83 -2.62 0.41", "O 1.69 -1.18 -4.37", "O 4.51 3.16 -0.23", "O 6.66 -0.31 -2.78", "O 1.11 -4.00 -2.62", "O -2.58 1.85 -1.84", "O 2.11 3.84 -2.41", "Ga 2.90 -3.57 -2.62", "Zn -1.43 1.72 -3.44", "Ga -0.75 -3.65 -2.84"]}, "run_times": ["the ground state of a slab in VASP, in PBEsol and then r²SCAN and then HSE06, with its answer to a field (125 atoms): 2,504 s on 16 vCPUs (AMD EPYC).", "a core hole of a slab in VASP, in PBEsol and then r²SCAN and then HSE06, 8 runs (125 atoms): 1,158 to 2,166 s each on 16 vCPUs (AMD EPYC, Intel Xeon)."]}